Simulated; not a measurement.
{"formula": "ScTiCoRu", "space_group": "F-43m", "property": "magnetic ground state among collinear orders", "method": {"name": "r²SCAN", "program": "dft", "known_error": "On metals of V to Ni other than oxides and halides in our tests, it told rightly whether a magnet has a net moment or is an antiferromagnet in 82 of 96, made strong magnets' net moments 14% too large on average, and gave moments to 13 of 22 that have no magnetic order. Its competing phases and elements may have used any of our builds. Put on one zero, their energies agreed within 0.13 meV per atom in nine of ten, but about one magnetic run in fifty ended in another state."}, "notes": ["The moments are spins alone, and a site's is that within a sphere whose radius is about 0.4 of its atom's shortest bond.", "r²SCAN puts the magnetic metals Cr, Fe and Co too low in energy beside many of their compounds, so one that has been made can seem unstable, most of all where that element is among its competing phases.", "Plain r²SCAN's moments in the antiferromagnetic metals that we tested were about right where the measured ones are large, but 1 to 2 μB too high where those are about 2 μB or less. Plain r²SCAN also gives moments, small or large, to many metals that have no magnetic order."], "caution": "Some of these results are doubtful; see the notes after them.", "structure": {"cell": {"a": 6.186}, "sites": [["Sc", "4a", 0, 0, 0], ["Ti", "4b", 0.5, 0.5, 0.5], ["Co", "4c", 0.25, 0.25, 0.25], ["Ru", "4d", 0.75, 0.75, 0.75]], "relaxed_in": "r²SCAN", "starting_structure": "a calculated one from the Alexandria database"}, "values": {"magnetic_order": "antiferromagnetic", "kind_of_order_is_decided_in_this_method": true, "net_moment_μB_per_formula_unit": 0.0, "site_moments_μB": {"Co": [1.16, -1.16], "Ru": [0.1, -0.1]}, "list_of_orders": [{"order": "the ground state's order (spins opposed in 2/3 of the Co–Co pairs at 4.37 Å and none at 6.19 Å)", "energy_meV_per_magnetic_atom": -24}, {"order": "parallel spins", "energy_meV_per_magnetic_atom": 0}, {"order": "spins opposed in 2/3 of the Co–Co pairs at 4.37 Å and 1/3 at 6.19 Å", "energy_meV_per_magnetic_atom": 1.8}, {"order": "spins opposed in half of the Co–Co pairs at 4.37 Å and all at 6.19 Å (0.9 μB on Co)", "energy_meV_per_magnetic_atom": 87}]}, "ground_state": {"method": "r²SCAN", "program": "dft", "energy_above_hull_meV_per_atom": 48}, "notes_on_the_results": {"notes": ["By their coarse meshes of k-points, the list's energies can be several meV off.", "Spins are opposed in 2/3 of the Co–Co pairs at 4.37 Å and in none at 6.19 Å. The spins form alternating (100) layers, 3.1 Å apart.", "This is the lowest state found from six collinear starts. The list's distances and energies, per Co, are from rougher runs with fewer k-points, on the structure relaxed from parallel spins. With the two compared states relaxed and with the full k-points, this state lies 22 meV per Co below parallel spins. The list leaves out the state without moments, which lies at +102."]}}